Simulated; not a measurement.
{"formula": "Y(SeO4)F", "space_group": "C2/m", "property": "large polarons", "method": {"name": "r²SCAN, by Fröhlich's model and Feynman's solution of it, from the band masses, the Born charges and the vibrations at Γ", "program": "dft", "known_error": "In our tests on six simple semiconductors and halides, the electrons' coupling lay within 20% of the value that follows from measurements in five (listed by Devreese, arXiv:cond-mat/0004497) and was half of it in CuCl (whose measured phonon we took from memory), and holes, edges of d or f bands and compounds of Pb, Bi or Po weren't tested."}, "notes": ["Spin–orbit coupling is left out. Where an edge is made of the levels of Se, other than s levels, it can change that carrier's mass severalfold, and the other values change with the mass.", "Masses are in electron masses, at the polar phonons' energy from each band edge, and α is the Fröhlich coupling. The model leaves out short-range forces, which can trap a carrier whatever its α.", "Here k is in the reciprocal vectors of the cell that is given.", "The remaining notes are on the crystal's structure and ground state.", "The gap in r²SCAN is typically 20 to 30% too narrow, by our tests."], "values": {"electron_frohlich_coupling": 3.55, "electron_polaron_binding_meV": 208, "electron_polaron_mass_m_e": 2.3, "hole_frohlich_coupling": 11.4, "hole_polaron_binding_meV": null, "hole_polaron_mass_m_e": null, "mean_longitudinal_polar_phonon_meV": 56}, "structure": {"cell": {"a": 9.065, "b": 7.114, "c": 6.657, "beta": 106.1}, "sites": [["Y", "4i", 0.2053, 0, 0.1199], ["Se", "4i", 0.35, 0, 0.7188], ["O", "4i", 0.2392, 0, 0.4824], ["O", "4i", 0.469, 0, 0.2686], ["O", "8j", 0.1922, 0.3228, 0.1438], ["F", "4i", 0.0226, 0, 0.8258]], "relaxed_in": "r²SCAN", "starting_structure": "a calculated one from the Alexandria database"}, "ground_state": {"method": "r²SCAN", "program": "dft", "energy_above_hull_meV_per_atom": 0, "magnetic_order": "none"}, "notes_on_the_results": {"notes": ["ε∞ is 2.80 and ε₀ is 7.51, and 1/ε∞ − 1/ε₀, as a mean over directions, is 0.224. The longitudinal polar modes that screen most lie between 27 and 123 meV. One mean stands for them only roughly.", "Electrons, at Γ: the conductivity mass is 1.0, and α uses ⟨√m⟩² = 0.96. Summed over the polar modes, α is 3.55, and with a mean phonon of 56 meV the length √(ħ/2mω) is 8.4 Å. The polaron is bound by 208 meV, and its mass is 2.3. Another valley at a point near k = (0.1, 0, −0.47), 0.12 eV further from the gap, is left out.", "Holes, at a point near k = (0.33, 0.62, −0.13): the conductivity mass is 8.7, and α uses ⟨√m⟩² = 9.8. Summed over the polar modes, α is 11.42, and with a mean phonon of 56 meV the length √(ħ/2mω) is 2.6 Å. The polaron is bound by 933 meV, and its mass is 2900. With the band's anisotropy, the coupling adds to the polaron's mass, to first order, as α = 14.97 would in a round band. By direction and band, the masses run from about 3.1 to 43 or more, so one mass stands for them only roughly. The polaron's binding and mass count as no value, since so strongly coupled a carrier may well trap itself and hop, which a large polaron's model doesn't describe. Many carriers would lie further from the edge than the band was followed, so the conductivity mass and the polaron's mass are rough. At Γ the valence bands are within 0.03 eV of this edge, which a parabola with that conductivity mass wouldn't be, so the holes' values are rough.", "Each band within 0.12 eV of an edge is calculated out to 0.4 Å⁻¹ from it, and interpolated smoothly between the calculated directions. The conductivity mass is from the carriers' mean squared speed in those bands, by Boltzmann's weights. Their kT is set to two fifths of the phonons' energy, so that a parabolic band's current would be carried at that energy.", "For the coupling and the range of masses, a band is taken as a parabola in each direction, which understates α and the polaron's mass where it flattens further out. Where it doesn't reach the phonons' energy, the parabola is fitted where it comes nearest to that, and is rough. In the coupling, a split-off band counts by its Boltzmann factor at 300 K, or is left out if it's over 0.04 eV away and flat in some direction. A polaron's mass is the conductivity mass times the factor that Feynman's whole solution gives for the ellipsoid that best fits its band."]}, "run_times": {"this_property": ["r²SCAN DFPT Γ-point phonons, permittivity and Born charges with their ground state (14 atoms, 48 k-points, further k-points of its own for the field's response): 39 s on 16 vCPUs (AMD EPYC).", "r²SCAN single point with band energies, 2 runs (14 atoms, 48 k-points): 9 s (bands at 105 k-points) and 13 s (bands at 393 k-points) on 16 vCPUs (AMD EPYC).", "r²SCAN single point with band energies, 5 runs (14 atoms, 48 k-points): from 8 s (bands at 6 k-points) to 11 s (bands at 15 k-points) on 4 vCPUs (AMD EPYC), summing to 46 s.", "Together these used 19 vCPU-minutes."]}}